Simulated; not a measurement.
{"material": "amorphous SiO₂/largely crystalline HfO₂ with an oxide layer of 50% Ag and 50% Ba", "family": "dipole layers between amorphous silica and largely crystalline hafnia", "design": {"dopant": "Ag", "codopant": "Ba", "share": 50}, "added_cations_1e14_per_cm2": {"Ag": 3.63, "Ba": 3.63}, "method": "Learned potentials made this structure. NEP89 quenched the two films, and PET-MAD relaxed them, and then, with every mass set to 25 u, melted the middle of the stack at 5000 K, held it at 3200 K for 4.5 ps, cooled it to 1400 K in 9 ps and then to 100 K, and relaxed it. r²SCAN at 500 eV (PAW, Γ point, dipole correction) then relaxed it for up to 12 steps, towards 0.12 eV/Å. Atoms tagged 0 stayed where the potentials put them, and those tagged 2 moved as one body. The undoped stacks' and crystalline oxides' values were calculated beforehand in the DFT code, with the same PAW files. A threshold shift is the vacuum step of a blank, which is the same stack with a layer of HfO₂, less this stack's.", "check_against_measurements": "This method missed its check: for six elements, differences between mean shifts were 0.32 V off, where 0.25 was allowed and predicting no change gives 0.44. That supports a large change's direction, and not its size. The other quantities are unchecked. No measured shift was compared for Ag. No measured shift was compared for Ba.", "limits": "There is no silicon channel, gate metal or fixed charge, and the layer was put at the interface by hand. The potentials have no explicit long-range electrostatics. PET-MAD's energies favour large dipoles more than r²SCAN's do, so it probably exaggerates differences between layers. The slab's free faces can set its gap. The melt's height is fixed by an assumed volume for each oxide, which the added thickness mostly repeats.", "note": "This is one small glass. Its step scatters from glass to glass by 0.6 to 1.2 V, depending on the layer, so only the mean of many is a prediction. A state's shares are as the DFT code divides it among the atoms, and another division would give other shares.", "zero_of_the_shifts": "The blank only adds HfO₂ to HfO₂, which should shift nothing, yet its vacuum step lies 0.26 ± 0.05 V from that of the stack with no layer, for an unknown cause. So the zero of these shifts is unsure by about that much, and those from the blank were mostly more negative than the measured ones.", "threshold_shift_of_all_cells_V": {"mean": -1.157, "standard_error": 0.089, "cells": 121, "mean_from_the_stack_with_no_layer": -0.899}, "r2SCAN": {"vacuum_step_hafnia_less_silica_eV": -0.916, "slab_gap_eV": 2.407, "highest_filled_state_shares": {"O": 0.45, "Si": 0.01, "Hf": 0.01, "Ba": 0.01, "Ag": 0.51}, "lowest_empty_state_shares": {"O": 0.36, "Si": 0.03, "Hf": 0.03, "Ba": 0.02, "Ag": 0.55}, "threshold_shift_V": -0.773, "largest_force_left_eV_per_angstrom": 0.088, "dopants": {"Ag": {"effective_coordination_number": 2.84, "oxygen_bond_angstrom": 2.242, "share_of_its_oxygens_on_Si": 0.64, "share_of_its_oxygens_on_Hf": 0.55}, "Ba": {"effective_coordination_number": 6.01, "oxygen_bond_angstrom": 2.731, "share_of_its_oxygens_on_Si": 0.7, "share_of_its_oxygens_on_Hf": 0.5}}, "Si_O_Si_bridges": 41, "oxygens_on_one_Si": 13, "O_O_bonds": 0}, "structure_from_the_learned_potentials": {"cell_angstrom": [10.5, 10.5, 29.0], "elements": "O O O O O O O O O Si O O Si Si O Si Si Si O O O O O O O Si O O O O O Si O O O O O O O O O O Si Si Si O Si O O O Si O O O Si Si O O Si Si Si O Si O Si Si O O Si O Si Si O Hf O O O O O O O Hf Hf O O O Hf Hf O Hf O O O Hf Hf O Hf O O O Hf O O O O O O Hf O O O O Hf O O Hf O Hf Hf O O O O Hf O Hf O O O O O Hf O Hf Hf O Hf Hf O Hf O Hf O O O Ba Ba O Ag Ag Ba Ag O O O O Ag Ba", "tags": "10010001001010111010110111011000110111100011001000000010111011111011000022212112122111212112221111111212121121222111112212211211122222122122212211111111111111", "positions_angstrom": [[9.268, 2.707, 11.475], [7.977, 2.748, 6.906], [0.426, 9.484, 7.489], [0.463, 1.833, 16.49], [2.584, 2.646, 5.779], [4.185, 0.449, 6.24], [9.515, 9.741, 5.302], [1.341, 5.734, 9.79], [2.039, 4.202, 7.805], [7.746, 1.691, 8.102], [10.454, 7.499, 11.259], [6.371, 1.012, 7.645], [2.818, 0.875, 9.398], [0.568, 9.525, 5.862], [5.502, 4.05, 13.85], [5.378, 5.336, 9.754], [10.475, 5.986, 10.68], [9.56, 9.828, 8.276], [4.467, 0.995, 9.551], [1.297, 8.131, 5.365], [8.916, 5.926, 10.1], [2.914, 9.726, 9.631], [8.597, 4.931, 5.665], [7.825, 8.304, 10.941], [7.499, 2.064, 9.692], [2.38, 1.923, 12.076], [0.085, 3.268, 6.277], [9.53, 3.515, 14.039], [5.908, 6.79, 10.194], [8.351, 9.051, 7.521], [9.152, 0.88, 8.106], [5.559, 10.349, 6.898], [3.69, 2.81, 12.482], [10.5, 4.956, 11.938], [2.138, 6.81, 7.54], [2.082, 1.83, 10.467], [9.732, 9.591, 9.87], [7.051, 1.405, 12.386], [1.11, 2.709, 12.735], [9.245, 4.48, 8.249], [2.243, 1.184, 7.931], [7.773, 6.522, 7.616], [10.186, 3.508, 12.601], [1.704, 0.74, 16.361], [9.147, 3.828, 6.74], [1.614, 5.299, 5.482], [5.765, 4.129, 15.474], [8.038, 7.598, 5.279], [1.598, 0.23, 5.529], [6.657, 4.666, 8.876], [1.607, 3.85, 6.287], [4.051, 5.562, 8.799], [10.165, 6.702, 6.645], [6.602, 9.758, 5.758], [7.87, 2.0, 11.232], [1.216, 6.734, 6.205], [2.674, 0.469, 12.658], [6.09, 7.654, 12.813], [4.572, 9.831, 9.552], [2.69, 1.112, 6.362], [4.406, 4.286, 12.63], [3.365, 5.364, 13.166], [9.358, 8.724, 11.219], [5.35, 9.241, 10.821], [6.284, 7.959, 11.267], [8.066, 5.465, 8.796], [5.087, 4.515, 11.137], [9.392, 9.394, 12.689], [8.619, 6.443, 6.243], [5.19, 9.317, 8.13], [2.451, 5.576, 8.553], [8.099, 9.102, 5.909], [5.596, 3.986, 21.904], [4.126, 7.486, 23.291], [2.831, 2.239, 23.666], [4.283, 5.468, 19.393], [5.273, 9.236, 23.716], [6.874, 5.814, 19.966], [6.865, 2.149, 20.03], [8.126, 3.987, 21.714], [6.911, 9.56, 15.708], [6.713, 5.736, 22.194], [1.462, 2.239, 22.191], [4.234, 2.333, 19.267], [9.391, 5.747, 19.702], [1.837, 7.425, 18.167], [1.463, 9.238, 22.189], [0.445, 5.756, 18.323], [0.024, 2.236, 23.718], [3.396, 0.356, 19.577], [6.999, 7.42, 17.784], [2.832, 9.24, 23.663], [2.83, 5.742, 23.665], [4.126, 0.486, 23.294], [8.259, 4.028, 19.58], [4.552, 4.598, 16.495], [3.012, 3.93, 19.646], [4.274, 9.12, 19.822], [1.724, 3.972, 18.109], [4.899, 0.262, 17.884], [5.538, 9.017, 17.041], [2.876, 7.488, 21.706], [9.421, 2.351, 19.957], [5.271, 5.735, 23.716], [1.731, 2.225, 20.09], [8.081, 5.739, 23.67], [6.138, 2.581, 15.929], [5.914, 2.091, 17.996], [0.346, 3.988, 21.904], [7.398, 9.285, 19.983], [0.347, 7.488, 21.903], [0.025, 9.238, 23.716], [9.377, 7.487, 23.296], [9.769, 7.867, 18.406], [9.682, 3.917, 18.036], [5.75, 5.769, 17.911], [10.033, 0.271, 18.69], [0.723, 9.198, 18.242], [4.125, 3.985, 23.294], [8.126, 0.487, 21.712], [7.57, 1.043, 17.79], [8.083, 2.239, 23.671], [8.128, 7.486, 21.712], [0.377, 2.286, 18.538], [1.758, 5.712, 20.067], [6.714, 2.238, 22.196], [1.729, 9.339, 20.004], [4.28, 8.778, 15.535], [6.761, 3.968, 18.202], [2.876, 0.488, 21.708], [5.598, 0.488, 21.904], [9.379, 0.486, 23.295], [0.348, 0.487, 21.9], [1.462, 5.739, 22.19], [3.3, 7.373, 19.544], [5.273, 2.236, 23.721], [6.714, 9.237, 22.194], [8.267, 0.626, 19.62], [5.6, 7.486, 21.903], [9.376, 3.987, 23.298], [8.082, 9.24, 23.669], [8.115, 7.426, 19.512], [2.874, 3.988, 21.71], [0.024, 5.738, 23.719], [0.997, 9.753, 16.224], [8.54, 1.226, 15.294], [2.021, 4.029, 15.28], [2.856, 1.339, 15.477], [0.872, 9.995, 12.916], [2.164, 7.596, 15.823], [7.954, 7.593, 14.537], [4.154, 7.133, 14.128], [6.821, 5.335, 15.839], [2.091, 0.582, 18.006], [0.485, 5.921, 16.338], [4.487, 7.379, 17.828], [9.044, 4.821, 15.876], [4.84, 0.408, 13.995]]}, "structure_after_r2SCAN": {"cell_angstrom": [10.5, 10.5, 29.0], "elements": "O O O O O O O O O Si O O Si Si O Si Si Si O O O O O O O Si O O O O O Si O O O O O O O O O O Si Si Si O Si O O O Si O O O Si Si O O Si Si Si O Si O Si Si O O Si O Si Si O Hf O O O O O O O Hf Hf O O O Hf Hf O Hf O O O Hf Hf O Hf O O O Hf O O O O O O Hf O O O O Hf O O Hf O Hf Hf O O O O Hf O Hf O O O O O Hf O Hf Hf O Hf Hf O Hf O Hf O O O Ba Ba O Ag Ag Ba Ag O O O O Ag Ba", "tags": "10010001001010111010110111011000110111100011001000000010111011111011000022212112122111212112221111111212121121222111112212211211122222122122212211111111111111", "positions_angstrom": [[9.414, 2.735, 11.144], [7.977, 2.748, 6.906], [0.426, 9.484, 7.489], [0.789, 1.964, 15.931], [2.584, 2.646, 5.779], [4.185, 0.449, 6.24], [9.515, 9.741, 5.302], [1.356, 5.752, 9.776], [2.039, 4.202, 7.805], [7.746, 1.691, 8.102], [10.476, 7.495, 11.251], [6.371, 1.012, 7.645], [2.774, 0.838, 9.4], [0.568, 9.525, 5.862], [5.347, 3.975, 13.646], [5.406, 5.388, 9.691], [10.497, 5.986, 10.664], [9.56, 9.828, 8.276], [4.42, 0.986, 9.576], [1.297, 8.131, 5.365], [8.929, 5.917, 10.104], [2.902, 9.684, 9.598], [8.597, 4.931, 5.665], [7.874, 8.355, 10.937], [7.438, 2.097, 9.646], [2.33, 1.925, 11.969], [0.085, 3.268, 6.277], [9.248, 3.423, 13.685], [5.961, 6.847, 10.084], [8.351, 9.051, 7.521], [9.152, 0.88, 8.106], [5.559, 10.349, 6.898], [3.48, 3.034, 12.218], [10.6, 4.936, 11.9], [2.138, 6.81, 7.54], [1.942, 1.802, 10.38], [9.777, 9.603, 9.857], [7.355, 1.279, 12.282], [1.014, 2.565, 12.717], [9.245, 4.48, 8.249], [2.243, 1.184, 7.931], [7.773, 6.522, 7.616], [10.177, 3.459, 12.421], [2.033, 0.891, 15.769], [9.147, 3.828, 6.74], [1.614, 5.299, 5.482], [5.959, 4.036, 15.147], [8.038, 7.598, 5.279], [1.598, 0.23, 5.529], [6.657, 4.666, 8.876], [1.607, 3.85, 6.287], [4.051, 5.562, 8.799], [10.165, 6.702, 6.645], [6.602, 9.758, 5.758], [8.025, 1.986, 11.104], [1.216, 6.734, 6.205], [2.814, 0.48, 12.417], [6.144, 7.579, 12.732], [4.556, 9.826, 9.548], [2.69, 1.112, 6.362], [4.35, 4.401, 12.427], [3.443, 5.614, 12.907], [9.412, 8.75, 11.206], [5.374, 9.257, 10.807], [6.328, 7.967, 11.216], [8.066, 5.465, 8.796], [5.174, 4.542, 11.036], [9.545, 9.451, 12.648], [8.619, 6.443, 6.243], [5.19, 9.317, 8.13], [2.451, 5.576, 8.553], [8.099, 9.102, 5.909], [6.059, 4.093, 21.298], [4.589, 7.594, 22.686], [3.293, 2.347, 23.061], [4.713, 5.594, 18.978], [5.736, 9.343, 23.111], [7.312, 5.889, 19.393], [7.315, 2.288, 19.453], [8.588, 4.095, 21.108], [7.017, 9.56, 15.302], [7.175, 5.843, 21.589], [1.925, 2.347, 21.586], [4.679, 2.438, 18.844], [9.812, 5.88, 19.136], [2.194, 7.508, 17.496], [1.926, 9.345, 21.583], [0.809, 5.868, 17.766], [0.487, 2.343, 23.112], [3.796, 0.511, 18.93], [7.371, 7.463, 17.257], [3.294, 9.348, 23.058], [3.292, 5.85, 23.06], [4.589, 0.594, 22.688], [8.728, 4.11, 19.023], [4.932, 4.156, 16.454], [3.458, 4.036, 19.03], [4.695, 9.188, 18.885], [2.12, 4.107, 17.534], [5.176, 0.524, 17.29], [5.646, 9.112, 16.654], [3.339, 7.595, 21.101], [9.859, 2.417, 19.393], [5.734, 5.843, 23.111], [2.181, 2.317, 19.481], [8.543, 5.846, 23.065], [6.614, 2.563, 15.384], [6.283, 2.253, 17.462], [0.809, 4.096, 21.299], [7.779, 9.385, 19.414], [0.81, 7.596, 21.298], [0.487, 9.345, 23.111], [9.84, 7.595, 22.691], [10.151, 8.027, 17.835], [10.136, 4.016, 17.512], [6.181, 5.799, 17.489], [10.426, 0.349, 18.107], [1.144, 9.301, 17.643], [4.588, 4.093, 22.689], [8.589, 0.595, 21.106], [7.885, 1.086, 17.25], [8.545, 2.347, 23.066], [8.59, 7.594, 21.107], [0.787, 2.362, 17.98], [2.17, 5.835, 19.46], [7.176, 2.346, 21.591], [2.185, 9.424, 19.385], [4.292, 9.066, 15.261], [7.335, 4.057, 17.596], [3.339, 0.596, 21.102], [6.061, 0.596, 21.299], [9.842, 0.594, 22.69], [0.81, 0.595, 21.295], [1.924, 5.847, 21.585], [3.65, 7.436, 18.885], [5.736, 2.344, 23.116], [7.177, 9.345, 21.588], [8.667, 0.715, 19.016], [6.063, 7.594, 21.298], [9.839, 4.094, 22.692], [8.544, 9.348, 23.064], [8.522, 7.547, 18.923], [3.336, 4.096, 21.104], [0.486, 5.846, 23.113], [1.295, 9.919, 15.613], [8.828, 1.008, 14.794], [2.286, 4.129, 14.896], [3.172, 1.568, 14.935], [1.173, 9.73, 12.816], [1.649, 7.73, 14.899], [8.13, 7.539, 14.387], [4.122, 7.382, 13.958], [6.822, 5.408, 15.363], [2.437, 0.709, 17.402], [0.573, 6.006, 15.779], [4.814, 7.255, 17.165], [9.163, 4.687, 15.494], [5.114, 0.437, 13.634]]}, "run_times": ["melt and quench of 2 cells with the learned potential PET-MAD, 64 runs (158 atoms): 1,926 to 5,491 s each on 4 vCPUs (AMD EPYC, Intel Xeon).", "r²SCAN relaxation, 122 runs (158 atoms): 113 to 1,238 s each on 16 vCPUs (AMD EPYC, Intel Xeon).", "HSE06 single point, 3 runs (158 atoms): 436 to 869 s each on 16 vCPUs (AMD EPYC, Intel Xeon)."]}